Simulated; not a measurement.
{"material": "amorphous Ge₃₈Se₆₂", "family": "infrared chalcogenide glasses", "design": {"base": "Se", "second": "Ge", "second_percent": 38, "third": null, "third_percent": 0, "fourth": null, "fourth_percent": 0}, "nominal_atomic_percent": {"Ge": 38.0, "Se": 62.0}, "method": "One cell of this glass, which learned potentials quenched from the melt and DFT then relaxed. One cell's values scatter about the glass's. The melts were cooled under a load, which was chosen to bring six trial glasses near their measured densities. So fast a quench leaves more disorder than a real glass has, and the composition may really crystallise or unmix. VASP then calculated the cells in r²SCAN+rVV10 at one k-point, without spin. A cell counts as relaxed if no force is over 0.15 eV/Å. A learned potential proposes how the ions follow a strain or a field, and directions in which it slides are pinned. That can leave one cell's modulus a fifth too high. The moduli are Voigt's averages, an upper bound. Neighbours are counted within 0.4 Å of the sum of their covalent radii but not across four-membered rings, and their means are over the atoms. The mean bond length averages each kind of bond's median. The formation energy is from the elements' crystals and molecules, whose runs had their own cutoff and k-meshes, with no correction. The electrons' responses are plain r²SCAN's. The spectrum is of independent electrons on a finer mesh, with the empty bands raised by HSE06's shift. Tauc's line is fitted where α is 100,000 to 400,000 per cm. The index is at 1550 nm, from that spectrum alone. The index leaves out the defects' absorption, below the Tauc gap or under 0.25 eV in r²SCAN. A nearly gapless cell's index can be a fifth from the others'.", "check_against_measurements": {"summary": "Against measurements on chalcogenide films and glasses, this method's mean error, and its root-mean-square error in a change, were: density 3% low and 4% (32 cases, and 1 with no value); Young's modulus 14% low and 20% (32 cases); index 7% high and 11% (18 cases); dielectric constant κ 4% high and 24% (8 cases, and 2 with no value); Tauc gap 22% low and 29% (27 cases). Over amorphous materials of all sorts, they were 1% high and 2% for 50 bond lengths, and 1% high and 13% for 53 coordination numbers. Between like materials the Tauc gap did no better than predicting no change. There were too few cases to judge dielectric constant κ. No formation energy or thermal conductivity was compared.", "properties": {"density": {"bar": "met", "least_change_taken_as_resolved": "10%"}, "Young's modulus": {"bar": "missed, with an error in a change of 20%, against a bar of 13% and 44% for predicting no change", "least_change_taken_as_resolved": "22%"}, "refractive index": {"bar": "missed, with an error in a change of 11%, against a bar of 3.5% and 22% for predicting no change", "least_change_taken_as_resolved": "13%"}, "mean bond length": {"bar": "missed, with an error in a change of 2.7% among films, against a bar of 2% and 22% for predicting no change", "least_change_taken_as_resolved": "4%"}, "mean coordination number": {"bar": "missed, with an error in a change of 13% (15% among films), against a bar of 10% and 69% for predicting no change", "least_change_taken_as_resolved": "17%"}}, "failed": {"Tauc gap, between like materials": "an error in a change of 29%, against a bar of 9% and 24% for predicting no change"}}, "atoms_in_the_cell": {"Ge": 38, "Se": 62}, "density_g_per_cm3": 4.339, "youngs_modulus_gpa": 19.223, "mean_coordination": 2.72, "mean_bond_length_angstrom": 2.395, "formation_energy_ev_per_atom": -0.188, "bulk_modulus_gpa": 15.033, "shear_modulus_gpa": 7.469, "failures": [], "structure_from_the_learned_potential": {"cubic_cell_side_angstrom": 14.236, "positions_angstrom": {"Ge": [[14.068, 5.704, 6.036], [9.916, 3.588, 1.957], [3.76, 12.02, 7.738], [12.074, 9.716, 11.564], [2.834, 13.219, 1.485], [8.617, 0.847, 12.357], [2.34, 13.719, 5.054], [5.2, 1.32, 2.978], [12.033, 5.915, 11.855], [1.539, 2.929, 3.955], [5.787, 8.018, 13.755], [0.45, 7.691, 12.796], [7.006, 4.134, 4.886], [9.426, 1.575, 4.862], [0.09, 11.502, 13.985], [10.919, 10.109, 4.605], [7.641, 8.203, 5.702], [5.138, 6.49, 10.819], [10.643, 12.571, 13.561], [1.392, 8.967, 5.798], [13.391, 3.95, 0.569], [11.695, 10.756, 8.078], [8.279, 11.786, 6.21], [6.49, 1.429, 9.781], [11.005, 6.967, 3.352], [3.002, 9.675, 1.098], [1.718, 6.337, 2.489], [7.459, 6.982, 1.838], [5.069, 8.734, 8.043], [2.848, 1.008, 9.866], [13.659, 1.64, 2.871], [9.222, 13.59, 8.838], [11.319, 3.214, 7.322], [0.473, 12.906, 8.485], [2.989, 6.197, 7.602], [8.361, 0.068, 1.694], [9.878, 3.793, 9.902], [3.967, 3.746, 10.707]], "Se": [[7.106, 7.518, 7.943], [14.196, 5.976, 11.0], [1.736, 10.868, 8.39], [1.892, 12.985, 13.581], [12.086, 7.956, 13.238], [5.574, 10.927, 8.773], [12.438, 4.13, 2.726], [10.094, 10.926, 11.899], [1.058, 13.312, 3.098], [6.394, 3.306, 2.608], [3.081, 4.501, 2.993], [0.818, 5.759, 0.265], [5.877, 5.837, 0.489], [7.447, 13.555, 10.832], [3.47, 7.967, 2.647], [3.599, 1.59, 4.889], [3.859, 11.928, 5.356], [9.653, 6.354, 1.29], [0.704, 7.335, 7.62], [3.912, 8.095, 6.042], [11.27, 9.306, 2.479], [9.439, 4.145, 4.379], [6.874, 7.858, 11.617], [6.619, 6.632, 4.121], [12.379, 12.843, 8.949], [10.405, 0.881, 2.594], [0.656, 0.118, 6.599], [3.711, 9.042, 13.155], [12.201, 8.827, 9.37], [8.675, 12.233, 0.592], [0.199, 1.885, 0.497], [11.843, 5.488, 6.734], [0.052, 7.157, 4.076], [14.158, 10.804, 11.73], [9.242, 10.969, 8.324], [0.644, 9.792, 1.298], [11.945, 2.693, 9.595], [7.49, 1.581, 0.073], [12.862, 10.357, 6.006], [1.191, 3.812, 6.225], [6.693, 13.729, 3.343], [8.978, 3.623, 7.726], [7.03, 9.221, 1.127], [10.106, 6.084, 10.475], [6.739, 10.298, 5.084], [4.368, 11.467, 1.924], [5.671, 4.689, 9.338], [4.264, 0.11, 8.194], [11.568, 4.08, 13.262], [8.124, 2.988, 11.38], [11.726, 1.49, 5.84], [3.515, 7.849, 9.656], [3.843, 1.074, 1.066], [12.444, 12.405, 0.85], [10.924, 0.453, 12.519], [2.03, 3.205, 9.502], [3.688, 5.391, 12.363], [7.476, 13.822, 7.068], [4.562, 1.564, 11.596], [1.036, 13.947, 10.56], [9.966, 12.277, 4.65], [9.998, 8.243, 5.87]]}}, "structure_relaxed_by_dft": {"cubic_cell_side_angstrom": 14.309, "positions_angstrom": {"Ge": [[13.742, 5.57, 6.067], [9.707, 3.636, 2.004], [3.767, 12.13, 7.78], [12.172, 9.533, 11.849], [2.786, 13.366, 1.421], [8.56, 0.694, 12.625], [2.226, 13.857, 5.065], [5.018, 1.422, 3.033], [12.037, 5.758, 11.858], [1.476, 3.306, 3.959], [5.949, 8.154, 13.674], [0.607, 6.996, 12.74], [6.816, 4.335, 4.805], [9.149, 1.641, 5.026], [0.092, 11.478, 14.138], [11.653, 10.145, 4.821], [8.448, 8.295, 5.523], [5.25, 6.865, 10.646], [10.626, 12.415, 13.957], [0.718, 8.369, 4.72], [13.282, 3.761, 0.414], [11.95, 10.743, 8.138], [8.88, 11.845, 6.459], [6.675, 1.423, 9.902], [10.481, 7.126, 3.935], [3.195, 9.784, 1.009], [1.804, 7.063, 2.615], [7.449, 6.84, 1.76], [5.296, 8.815, 7.689], [2.99, 1.24, 9.696], [13.624, 1.739, 2.936], [9.499, 13.588, 9.191], [11.167, 3.15, 7.511], [0.431, 13.183, 8.646], [3.22, 6.275, 6.615], [8.214, 14.285, 1.896], [9.744, 3.724, 10.088], [4.258, 4.007, 10.497]], "Se": [[7.367, 7.696, 7.769], [14.094, 5.56, 10.835], [1.813, 11.248, 8.782], [1.782, 13.054, 13.626], [12.377, 7.641, 13.398], [5.719, 11.038, 8.461], [12.249, 3.939, 2.582], [10.148, 10.672, 12.405], [1.024, 13.451, 3.05], [6.055, 3.44, 2.574], [2.898, 5.335, 4.09], [0.823, 5.188, 0.209], [6.029, 5.876, 0.094], [7.409, 13.591, 11.051], [4.007, 8.102, 2.379], [3.442, 1.715, 4.938], [3.702, 12.061, 5.387], [9.737, 6.294, 1.497], [0.879, 7.252, 7.033], [4.0, 8.535, 5.76], [10.899, 9.269, 2.783], [9.305, 4.173, 4.44], [6.961, 8.233, 11.502], [6.497, 6.648, 3.92], [12.542, 13.087, 9.33], [10.186, 0.806, 2.846], [0.401, 14.29, 6.506], [3.94, 9.316, 13.098], [12.1, 8.716, 9.709], [8.642, 12.154, 0.931], [14.067, 1.549, 0.548], [11.771, 5.455, 7.339], [13.288, 6.691, 4.008], [14.156, 10.793, 11.915], [9.449, 11.077, 8.693], [0.821, 9.769, 1.294], [11.691, 2.435, 9.772], [7.314, 1.386, 0.197], [13.986, 10.516, 5.073], [0.373, 3.419, 6.149], [6.486, 13.899, 3.554], [8.815, 3.571, 7.911], [7.282, 9.129, 1.051], [10.031, 6.027, 10.608], [7.502, 10.558, 5.07], [4.382, 11.697, 1.859], [6.129, 4.986, 9.436], [4.381, 0.122, 8.142], [11.425, 3.949, 13.257], [8.079, 2.885, 11.659], [11.513, 1.544, 5.892], [3.703, 7.962, 9.274], [3.683, 1.21, 1.098], [12.501, 12.189, 1.084], [10.851, 0.259, 12.928], [2.654, 3.447, 8.863], [3.692, 5.678, 12.073], [8.005, 13.921, 7.209], [4.588, 1.808, 11.512], [0.991, 0.358, 10.446], [10.914, 12.362, 5.326], [10.899, 8.685, 6.523]]}}, "run_times": ["melt and quench on a learned NEP in LAMMPS, and an anneal on PET-MAD-S 1.6, 6 runs (100 atoms): 821 to 847 s each on 4 vCPUs (AMD EPYC).", "r²SCAN+rVV10 relaxation in VASP, 6 runs (100 atoms): 348 to 2,432 s each on 16 vCPUs (AMD EPYC, Intel Xeon).", "r²SCAN response to a field in VASP, 4 runs (100 atoms): 1,150 to 2,732 s each on 16 vCPUs (AMD EPYC, Intel Xeon).", "r²SCAN+rVV10 force constants in VASP, 4 runs (100 atoms): 336 to 607 s each on 16 vCPUs (AMD EPYC).", "r²SCAN+rVV10 elastic constants in VASP, 6 runs (100 atoms): 732 to 1,414 s each on 16 vCPUs (AMD EPYC, Intel Xeon).", "HSE06 levels in VASP, 4 runs (100 atoms): 154 to 227 s each on 16 vCPUs (AMD EPYC, Intel Xeon).", "r²SCAN optical spectrum in VASP, 4 runs (100 atoms): 423 to 670 s each on 16 vCPUs (AMD EPYC, Intel Xeon)."]}